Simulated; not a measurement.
{"formula": "CrNiRuGa", "space_group": "F-43m", "property": "relaxed structure and formation energy", "method": {"name": "r²SCAN", "program": "dft", "known_error": "On magnetic metals in our tests, it missed measured formation enthalpies by 0.08 eV per atom and volumes by 2% on average. Its competing phases and elements may have used any of our builds. Put on one zero, their energies agreed within 0.13 meV per atom in nine of ten, but about one magnetic run in fifty ended in another state."}, "notes": ["A learned potential took the relaxation's first steps, and DFT finished it. No distortion of lower symmetry was looked for, except any that an order of spins or orbitals brings, so the crystal may be unstable against one.", "The hull is built from a list of measured and predicted phases of these elements, in the same method. Most of those were relaxed by a learned potential and then loosely by DFT, which in a few left the potential's cell as it was.", "In our tests the cohesive energies of 22 transition metals missed by 0.4 eV per atom on average, and a compound carries its elements' errors in proportion.", "The states at the Fermi level are averaged over about 0.1 eV.", "Our list of phases has no other structure of this formula, so none was compared.", "r²SCAN puts the magnetic metals Cr, Fe and Co too low in energy beside many of their compounds, so one that has been made can seem unstable, most of all where that element is among its competing phases. In our tests, the formation energies of CoSb, Co₂P, Zr₂Co, HfCo₂, FeGe, FeSi and Cr₃Si lay about 0.1 to 0.2 eV per atom above measured ones, but those of Pt's alloys with Cr or Fe (CrPt₃, FePt, FePt₃ and Fe₃Pt) lay about as far below.", "r²SCAN can give a metal moments that are too large, or that the real one lacks, and can choose the wrong order."], "structure": {"cell": {"a": 5.877}, "sites": [["Cr", "4a", 0, 0, 0], ["Ni", "4c", 0.25, 0.25, 0.25], ["Ru", "4d", 0.75, 0.75, 0.75], ["Ga", "4b", 0.5, 0.5, 0.5]], "relaxed_in": "r²SCAN", "before_relaxation": {"source": "a calculated one from the Open Quantum Materials Database", "space_group": "F-43m", "cell": {"a": 5.876}, "sites": [["Cr", "4a", 0, 0, 0], ["Ni", "4c", 0.25, 0.25, 0.25], ["Ru", "4d", 0.75, 0.75, 0.75], ["Ga", "4b", 0.5, 0.5, 0.5]]}}, "values": {"formation_energy_eV_per_atom": -0.2, "energy_above_hull_meV_per_atom": 29, "cohesive_energy_eV_per_atom": 4.52, "band_gap_eV": 0.0, "states_at_fermi_level_per_eV_per_atom": 0.46, "unenhanced_sommerfeld_coefficient_mJ_per_K2_per_mol_of_atoms": 1.08, "density_g_per_cm3": 9.21, "volume_Å3_per_atom": 12.69, "magnetic_order": "ferromagnetic", "kind_of_order_is_decided_in_this_method": true, "net_moment_μB_per_formula_unit": 3.03, "dimensions_of_bonding": 3, "is_polar": false, "nearest_neighbours_Å": {"Cr–Ni": 2.54, "Cr–Ru": 2.54, "Ni–Ga": 2.54}, "neighbours": {"Cr": "4 Ni at 2.54 Å, 4 Ru at 2.54 Å and 6 Ga at 2.94 Å", "Ni": "4 Ga at 2.54 Å, 4 Cr at 2.54 Å and 6 Ru at 2.94 Å", "Ru": "4 Cr at 2.54 Å, 4 Ga at 2.54 Å and 6 Ni at 2.94 Å", "Ga": "4 Ni at 2.54 Å, 4 Ru at 2.54 Å and 6 Cr at 2.94 Å"}, "lowest_mixture_of_other_formulas": [{"formula": "Ru2CrGa", "space_group": "Fm-3m", "share_of_atoms": 0.5, "formation_energy_eV_per_atom": -0.207, "structure_is_from": "the Materials Project"}, {"formula": "Ni2Ga", "space_group": "Pmma", "share_of_atoms": 0.375, "formation_energy_eV_per_atom": -0.333, "structure_is_by_analogy": true}, {"formula": "Cr", "share_of_atoms": 0.125}], "energy_above_that_mixture_meV_per_atom": 29}, "notes_on_the_results": {"notes": ["The formation energy is relative to antiferromagnetic bcc Cr, ferromagnetic fcc Ni, hcp Ru and α-Ga."]}, "run_times": {"relaxation_and_ground_state": ["The learned potential PET-OMat, first guess at the structure, which DFT may not use (4 atoms): 8 s on 4 vCPUs (AMD EPYC).", "r²SCAN single point, 7 runs: from 4 s (4 atoms, 1,024 k-points, light settings) to 41 s (8 atoms, 864 k-points, spin-polarised) on 4 vCPUs, summing to 2.3 min.", "r²SCAN single point, 3 runs (16 atoms, spin-polarised): from 15 s (256 k-points, light settings) to 19 s (432 k-points) on 16 vCPUs (AMD EPYC), summing to 49 s.", "r²SCAN relaxation (4 atoms, 9×9×9 k-mesh, spin-polarised, 5 steps): 11 s on 4 vCPUs (AMD EPYC).", "r²SCAN relaxation, 3 runs (spin-polarised): from 11 s (8 atoms, 392 k-points, 5 steps) to 18 s (16 atoms, 196 k-points, 5 steps) on 16 vCPUs (AMD EPYC), summing to 43 s.", "r²SCAN single point with band energies (4 atoms, 16×16×16 k-mesh, bands at 145 k-points, spin-polarised): 23 s on 4 vCPUs (AMD EPYC).", "Together these used 36 vCPU-minutes."]}}